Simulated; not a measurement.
{"formula": "MgNb2O6", "space_group": "P2_1/c", "property": "Bader charges", "method": {"name": "r²SCAN, with Bader's analysis of the density", "program": "our DFT code", "known_error": "In our tests on over 100 crystals, our DFT code's and VASP's mean charges of an element differed by 0.01 e in the median, and by about 0.3 e at most, in perchlorates, where our DFT code's match a calculation with all the electrons."}, "notes": ["A Bader charge is not an oxidation state: in a salt it's usually smaller, and in an alloy it also counts how the atoms share the space.", "Our own script averages the atoms' charges, and gives any maximum of the density on a bond between two like atoms of a non-metal or metalloid to those atoms.", "The remaining notes are on the crystal's structure and ground state.", "In a wide-gap oxide of Ti, V, Nb, Ta, Mo or W, the gap in r²SCAN is typically 0 to 15% below the measured edge of absorption, by our tests."], "structure": {"cell": {"a": 5.229, "b": 4.779, "c": 9.949, "beta": 120.06}, "sites": [["Mg", "2a", 0, 0, 0], ["Nb", "4e", 0.3192, 0.0474, 0.8144], ["O", "4e", 0.0032, 0.2289, 0.1767], ["O", "4e", 0.3361, 0.1897, 0.9974], ["O", "4e", 0.3528, 0.7415, 0.6801]], "relaxed_in": "r²SCAN", "starting_structure": "a calculated one from the Alexandria database"}, "values": {"mean_charges_e": {"Mg": 1.76, "Nb": 2.87, "O": -1.25}, "mean_basin_volumes_Å3": {"Mg": 4.5, "Nb": 9.3, "O": 14.1}}, "ground_state": {"method": "r²SCAN", "program": "our DFT code", "energy_above_hull_meV_per_atom": 81, "magnetic_order": "none"}, "notes_on_the_results": {"notes": ["The remaining notes are on the crystal's structure and ground state.", "The crystal lies 81 meV per atom above another structure of this formula, a measured one (COD 9012222) in space group Pbcn."]}, "run_times": {"this_property": ["Our DFT code, r²SCAN single point with Bader charges (18 atoms, 168 k-points): 9 s on 16 vCPUs (AMD EPYC)."]}}